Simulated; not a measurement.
{"formula": "Cr2P5O16", "space_group": "P2/c", "property": "relaxed structure and formation energy", "method": {"name": "r²SCAN", "program": "dft", "known_error": "On oxides and halides in our tests, it missed measured formation enthalpies by 0.07 eV per atom and volumes by 1% on average. Its competing phases and elements may have used any of our builds. Put on one zero, their energies agreed within 0.13 meV per atom in nine of ten, but about one magnetic run in fifty ended in another state."}, "notes": ["The hull is built from a list of measured and predicted phases of these elements, in the same method. Most of those were relaxed by a learned potential and then loosely by DFT, which in a few left the potential's cell as it was.", "In our tests the cohesive energies of 22 transition metals missed by 0.4 eV per atom on average, and a compound carries its elements' errors in proportion.", "A label such as P1 counts that element's sites, in the structure's order.", "Our list of phases has no other structure of this formula, so none was compared.", "The relaxed crystal is itself among the listed phases, one from the Materials Project.", "r²SCAN can choose the wrong magnetic order, or give one to a crystal that really has none."], "caution": "Some of these results are doubtful; see the notes after them.", "values": {"formation_energy_eV_per_atom": -2.315, "energy_above_hull_meV_per_atom": 1, "cohesive_energy_eV_per_atom": 5.33, "band_gap_eV": 0.14, "gap_is_direct": false, "least_direct_gap_eV": 0.16, "density_g_per_cm3": 2.77, "volume_Å3_per_atom": 13.4, "magnetic_order": "ferromagnetic", "kind_of_order_is_decided_in_this_method": false, "net_moment_μB_per_formula_unit": 5.0, "dimensions_of_bonding": 3, "is_polar": false, "nearest_neighbours_Å": {"P–O": 1.49, "Cr–O": 1.88}, "neighbours": {"Cr": "6 O at 1.88 to 1.96 Å [CrO₆ octahedron, angles 86 to 93°]", "P1, P2 and P3": "4 O at 1.49 to 1.61 Å", "O1, O2, O3, O6, O7 and O8": "1 P at 1.49 to 1.53 Å and 1 Cr at 1.88 to 1.96 Å (P–O–Cr 133 to 142°)", "O4 and O5": "2 P at 1.57 to 1.61 Å (132 to 136° apart)"}, "lowest_mixture_of_other_formulas": [{"formula": "CrP3O9", "space_group": "P2_1/c", "share_of_atoms": 0.848, "formation_energy_eV_per_atom": -2.354, "structure_is_from": "the Materials Project"}, {"formula": "CrO(PO4)", "space_group": "P4/n", "share_of_atoms": 0.152, "formation_energy_eV_per_atom": -2.102, "structure_is_from": "the Materials Project"}], "energy_above_that_mixture_meV_per_atom": 1}, "structure": {"cell": {"a": 4.969, "b": 6.66, "c": 18.634, "beta": 90.81}, "sites": [["Cr", "4g", 0.2456, 0.1808, 0.4071], ["P", "2e", 0, 0.2612, 0.25], ["P", "4g", 0.2438, 0.1246, 0.5762], ["P", "4g", 0.2642, 0.4601, 0.1308], ["O", "4g", 0.0461, 0.05, 0.9291], ["O", "4g", 0.0662, 0.3576, 0.0821], ["O", "4g", 0.1489, 0.1429, 0.3056], ["O", "4g", 0.2048, 0.4108, 0.2129], ["O", "4g", 0.2231, 0.3065, 0.6327], ["O", "4g", 0.3363, 0.2145, 0.5061], ["O", "4g", 0.4345, 0.0226, 0.111], ["O", "4g", 0.4429, 0.4207, 0.3818]], "relaxed_in": "r²SCAN", "before_relaxation": {"source": "a calculated one from the Materials Project", "space_group": "P2/c", "cell": {"a": 5.065, "b": 6.767, "c": 18.815, "beta": 90.04}, "sites": [["Cr", "4g", 0.2562, 0.1803, 0.4067], ["P", "2e", 0, 0.2592, 0.25], ["P", "4g", 0.2374, 0.1236, 0.5779], ["P", "4g", 0.2519, 0.4599, 0.1291], ["O", "4g", 0.0515, 0.0539, 0.9281], ["O", "4g", 0.0525, 0.3611, 0.0815], ["O", "4g", 0.1548, 0.1439, 0.3041], ["O", "4g", 0.1988, 0.4092, 0.2114], ["O", "4g", 0.2124, 0.3078, 0.6328], ["O", "4g", 0.337, 0.2057, 0.5075], ["O", "4g", 0.4193, 0.0231, 0.1141], ["O", "4g", 0.4594, 0.4221, 0.3857]]}}, "notes_on_the_results": {"notes": ["DFT reaches this structure both by itself and after a learned potential has taken the relaxation's first steps. No distortion of lower symmetry was looked for, except any that an order of spins or orbitals brings, so the crystal may be unstable against one.", "Through its 6 O, Cr shares corners with 6 P. Through their 4 O, P1 and P3 each share corners with 2 Cr and 2 P (P–O–P 132 to 136°). Through its 4 O, P2 shares corners with 3 Cr and 1 P (P–O–P 136°).", "The formation energy is relative to antiferromagnetic bcc Cr, black P (measured enthalpies usually start from red P or else from white P, which lies higher) and O₂ molecules.", "The magnetic order is undecided, since the lowest states are too close to rank with confidence.", "The band gap is indirect, from the zone-boundary point k = (0.5, 0, 0) to the zone-boundary point k = (0, 0.5, 0). Both edges of the gap belong to the majority spin. The least direct gap within one spin lies at the zone-boundary point k = (0.5, 0, 0). Here k is in the reciprocal axes of the conventional cell.", "Without a U, the gap in r²SCAN of a compound with moments on an open d shell can be several times too narrow."]}, "run_times": {"relaxation_and_ground_state": ["The learned potential PET-OMat, first guess at the structure, which DFT may not use (46 atoms): 13 s on 4 vCPUs (AMD EPYC).", "r²SCAN single point, 29 runs: from 23 s (46 atoms, 40 k-points, light settings) to 4.1 min (46 atoms, 40 k-points, spin-polarised, light settings) on 4 vCPUs, summing to 49 min.", "r²SCAN single point, 2 runs (spin-polarised): 4 s (92 atoms, 24 k-points, light settings) and 10 s (46 atoms, 160 k-points) on one H100 GPU.", "r²SCAN single point (92 atoms, 24 k-points, spin-polarised, light settings): 27 s on 16 vCPUs (AMD EPYC).", "r²SCAN relaxation, 2 runs (spin-polarised, 8 steps): 69 s (46 atoms, 60 k-points) and 1.8 min (92 atoms, 32 k-points) on 16 vCPUs (AMD EPYC).", "r²SCAN relaxation (46 atoms, 16 k-points, spin-polarised, 6 steps): 93 s on 4 vCPUs (Intel Xeon 6975P-C).", "r²SCAN relaxation, 2 runs (46 atoms, 60 k-points, spin-polarised, 8 steps): 10 to 11 s each on one H100 GPU.", "r²SCAN single point (46 atoms, 40 k-points, spin-polarised, light settings): 58 s on 16 vCPUs (Intel Xeon).", "r²SCAN single point with band energies (46 atoms, 60 k-points, bands at 65 k-points, spin-polarised): 44 s on 16 vCPUs (AMD EPYC).", "r²SCAN single point with band energies (46 atoms, 60 k-points, bands at 10 k-points, spin-polarised): 81 s on 4 vCPUs (AMD EPYC 9R45).", "Together these used 4.8 vCPU-hours and 35 s of an H100."]}}